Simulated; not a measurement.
{"formula": "Ge4Se9", "space_group": "Pca2_1", "property": "orbital make-up of the electronic states", "method": {"name": "r²SCAN+rVV10, with Löwdin's projections of the states", "program": "our DFT code", "known_error": "In our tests on 61 crystals, our DFT code and VASP agreed within 0.05 eV on a centre and 1 point on a share nine times in ten, but another choice of orbitals often changes a share by 10 to 60% of itself, and typically moves a centre by 0.1 eV, or by 0.3 for an early metal's d and 0.7 for a metal's p."}, "notes": ["Our DFT code projects the states on free atoms' orbitals, made orthogonal by Löwdin's method, and our own script averages over energy, so counts and shares are approximate.", "A shell's centre is the mean energy of the middle 80% of its filled states, over all its element's atoms, and its marks are the means around their 10% and 90% points. Its count includes its share of the bonds, so a formally empty shell has one too.", "Energies are from the valence-band top, and states are counted down to −17 eV. A shell may have gaps between its marks, so its centre is a mean and needn't be a level. Weight in a distant band can pull a mark far out, and the centre too.", "The shares of the highest filled and the lowest empty state are means over any states that are degenerate with them. Those within 0.3 eV can differ, since a flatter band nearby can outweigh that state.", "The rest of the states lies in shells that aren't named, such as most elements' outer s, or in no orbital, as between the atoms.", "These states are calculated without spin–orbit coupling, which would split Se 4p.", "The remaining notes are on the crystal's structure and ground state.", "The gap in r²SCAN+rVV10 is typically 20 to 30% too narrow, by our tests."], "values": {"filled_shells": {"Ge 4s": {"electrons_per_atom": 1.3, "centre_eV": -9.41, "lower_mark_eV": -14.4, "upper_mark_eV": -6.1}, "Ge 4p": {"electrons_per_atom": 2.3, "centre_eV": null, "lower_mark_eV": null, "upper_mark_eV": -2.1}, "Se 4p": {"electrons_per_atom": 4.3, "centre_eV": -2.29, "lower_mark_eV": -5.8, "upper_mark_eV": -0.4}}, "shares_within_0.3_eV_of_the_valence_band_top_percent": {"Se 4p": 96, "Ge 4p": 2, "Ge 4s": 1, "the rest": 2}, "shares_within_0.3_eV_of_the_conduction_band_bottom_percent": {"Se 4p": 53, "Ge 4s": 30, "Ge 4p": 8, "the rest": 9}, "shares_of_the_highest_filled_state_percent": {"Se 4p": 96, "Ge 4p": 1, "Ge 4s": 1, "the rest": 2}, "shares_of_the_lowest_empty_state_percent": {"Se 4p": 53, "Ge 4s": 31, "Ge 4p": 7, "the rest": 10}}, "structure": {"cell": {"a": 17.842, "b": 7.03, "c": 12.094}, "sites": [["Ge", "4a", 0.0418, 0.1752, 0], ["Ge", "4a", 0.145, 0.6793, 0.498], ["Ge", "4a", 0.1691, 0.8101, 0.9217], ["Ge", "4a", 0.2261, 0.308, 0.934], ["Se", "4a", 0.0082, 0.329, 0.8312], ["Se", "4a", 0.0436, 0.8386, 0.9793], ["Se", "4a", 0.0525, 0.7569, 0.6317], ["Se", "4a", 0.1093, 0.8286, 0.3295], ["Se", "4a", 0.149, 0.2954, 0.0922], ["Se", "4a", 0.1466, 0.341, 0.4809], ["Se", "4a", 0.1774, 0.5366, 0.8083], ["Se", "4a", 0.2157, 0.0538, 0.8058], ["Se", "4a", 0.2432, 0.7878, 0.0811]], "relaxed_in": "r²SCAN+rVV10", "starting_structure": "a measured one from the Crystallography Open Database"}, "ground_state": {"method": "r²SCAN+rVV10", "program": "our DFT code", "energy_above_hull_meV_per_atom": 6, "magnetic_order": "none"}, "notes_on_the_results": {"notes": ["Part of Ge 4p lies far down, among the s bands, which pull its lower mark down to −13.1 eV, and can pull its centre too, which comes out at −5.43 eV, so neither is given as a value."]}, "run_times": {"this_property": ["Our DFT code, r²SCAN+rVV10 single point with density of states (52 atoms, 36 k-points, 160-point k-mesh for the density of states): 13 min on 16 vCPUs (AMD EPYC)."]}}